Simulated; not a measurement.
{"formula": "Pb4VSb3O13", "space_group": "Cm", "property": "Mössbauer parameters", "of": {"nucleus": "121Sb"}, "method": {"name": "r²SCAN", "program": "dft", "known_error": "In our tests its isomer shifts missed 16 measured ones by 0.5 mm/s on average, and its quadrupole couplings missed 83 measured ones of various elements, three of them Sb's, by 10% in the median."}, "notes": ["The parameters are for atoms at rest. Velocities are for the γ ray of 37.13 keV. They are calculated without the U, on the structure and in the magnetic order that r²SCAN+U gave. The coupling is eQVzz, for the ground level's tabulated quadrupole moment Q of −543 mb (Stone, IAEA, INDC(NDS)-0833, 2021). A site's number counts its element's sites in the structure's order.", "The hyperfine field rests on the calculated magnetic order, leaves out its orbital and dipolar parts, and isn't given as a value. At Sb in Pd₂MnSb it was 15% too large (Phys. Rev. C 13, OSTI 7362589).", "The isomer shift is against InSb, from the density at the nucleus by a straight line that is fitted to the measured shifts of 16 sites. In our tests that line put InSb itself at +0.47 mm/s, and not at zero. How well it ranks similar crystals hasn't been tested.", "Spin–orbit coupling is left out, which can move the gradients at and beside Pb and Sb. In our tests it moved some heavy elements' by next to nothing, and Bi's in Bi₂Se₃ by over half.", "The gradients are those of the magnetic state, whose order, uneven filling of the orbitals or slight distortion can give a site a gradient or an asymmetry that the structure's symmetry forbids.", "The remaining notes are on the crystal's structure and ground state.", "In our tests on oxides, the gap in r²SCAN with a U missed measured ones by 0.5 eV on average, and was about as often too wide as too narrow.", "r²SCAN+U can choose the wrong magnetic order, or give one to a crystal that really has none.", "With a U, an order of the d orbitals can distort a crystal far more than it really does."], "caution": "The crystal's structure or ground state is in some doubt; see the notes after the results.", "structure": {"cell": {"a": 12.77, "b": 7.448, "c": 7.435, "beta": 124.81}, "sites": [["Pb", "2a", 0, 0, 0], ["Pb", "2a", 0.0026, 0, 0.4964], ["Pb", "4b", 0.247, 0.2472, 0.4947], ["V", "2a", 0.5005, 0, 0.9972], ["Sb", "2a", 0.5003, 0, 0.4998], ["Sb", "4b", 0.2498, 0.2506, 0.998], ["O", "2a", 0.1779, 0, 0.9251], ["O", "2a", 0.4287, 0, 0.6705], ["O", "2a", 0.5747, 0, 0.3315], ["O", "2a", 0.8197, 0, 0.0695], ["O", "2a", 0.8761, 0, 0.6209], ["O", "4b", 0.1232, 0.3036, 0.6808], ["O", "4b", 0.1278, 0.3051, 0.0699], ["O", "4b", 0.372, 0.1993, 0.9242], ["O", "4b", 0.3761, 0.1983, 0.3186]], "relaxed_in": "r²SCAN+U (U = 1 eV on V)", "starting_structure": "a guess, made by putting other elements into another crystal's structure, and relaxing or resizing it with learned potentials"}, "values": {"sites": {"Sb1": {"isomer_shift_mm_per_s": 7.85, "quadrupole_coupling_mm_per_s": 6.5, "Vzz_1e21_V_per_m2": -14.8, "asymmetry": 0.04, "Vzz_axis": "towards a neighbouring O", "contact_hyperfine_field_T": null}, "Sb2": {"isomer_shift_mm_per_s": 7.81, "quadrupole_coupling_mm_per_s": 5.36, "Vzz_1e21_V_per_m2": -12.2, "asymmetry": 0.07, "Vzz_axis": "towards a neighbouring O", "contact_hyperfine_field_T": null}}, "mean_isomer_shift_mm_per_s": 7.82}, "ground_state": {"method": "r²SCAN+U", "program": "dft", "energy_above_hull_meV_per_atom": 0, "magnetic_order": "antiferromagnetic", "kind_of_order_is_decided_in_this_method": false}, "notes_on_the_results": {"notes": ["At Sb1 the calculation gives a contact hyperfine field of size 2.1 T.", "At Sb2 the calculation gives a contact hyperfine field of size 1.9 T.", "By Löwdin's projections, Sb1's valence shell holds 1.00 s and 1.76 p electrons, of which the p orbital along the axis of Vzz holds 0.59 electrons, and the two across it 0.59 each on average; Sb2's valence shell holds 1.00 s and 1.76 p electrons, of which the p orbital along the axis of Vzz holds 0.59 electrons, and the two across it 0.58 each on average. These counts move charge from anions to cations, so they compare only between sites with like neighbours, and to about 0.03 electron. In our tests an imbalance of under 0.2 electron followed the gradient poorly. In a few test crystals an s electron was worth about −19 mm/s of shift, and a p electron +1.", "The remaining notes are on the crystal's structure and ground state.", "The crystal's structure is within 0.1 Å of space group R3m.", "The crystal's relaxation began in space group R3m with 21 atoms in the primitive cell, and didn't keep that symmetry.", "The magnetic order is undecided, since the lowest states are too close to rank with confidence.", "The electrons with a U may settle in several states, and this is the lowest that a search found in this cell."]}, "run_times": {"this_property": ["r²SCAN single point, 3 runs (42 atoms, spin-polarised): from 84 s (18 k-points) to 10 min (192 k-points) on 16 vCPUs (Intel Xeon), summing to 21 min.", "r²SCAN single point with electric field gradients, 2 runs (42 atoms, spin-polarised): 4.4 min (98 k-points) and 6.4 min (192 k-points) on 16 vCPUs (Intel Xeon).", "Together these used 8.6 vCPU-hours."]}}